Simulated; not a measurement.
{"formula": "RbK2BAs2", "space_group": "C2/c", "property": "spin–orbit splittings at the band edges", "method": {"name": "r²SCAN with spin–orbit coupling", "program": "dft", "known_error": "In our tests on 11 semiconductors with no atom heavier than tellurium, r²SCAN's split-off energies were typically 5% under the measured ones (in Carrier and Wei, arXiv:cond-mat/0403409), while its gaps are usually too narrow, and its spin splittings have had only one test against measurement (Sakano et al., arXiv:1205.3005)."}, "notes": ["The bands, and so the gap, were made self-consistent with spin–orbit coupling, with no atom moved.", "The crystal has an inversion, which with time reversal keeps every level twofold, so no band's spins are split.", "Coordinates of k are in the reciprocal axes of the conventional cell.", "The remaining notes are on the crystal's structure and ground state.", "The gap in r²SCAN+rVV10 is typically 20 to 30% too narrow, by our tests."], "structure": {"cell": {"a": 9.75, "b": 8.974, "c": 9.298, "beta": 111.42}, "sites": [["Rb", "4e", 0, 0.1502, 0.25], ["K", "8f", 0.2037, 0.4481, 0.9827], ["B", "4e", 0, 0.7779, 0.25], ["As", "8f", 0.1329, 0.226, 0.6479]], "relaxed_in": "r²SCAN+rVV10", "starting_structure": "a calculated one, made by putting other elements into a structure from the Materials Project or the Crystallography Open Database and relaxing it with the learned potential PET-OMat"}, "values": {"r²SCAN_gap_without_the_coupling_eV": 1.88, "r²SCAN_gap_with_the_coupling_eV": 1.85, "valence_top_at": "zone-boundary point k = (1, 0, 0)", "conduction_bottom_at": "Γ", "valence_spin_splitting_meV": 0, "valence_spin_splitting_coefficient_α_eV_Å": 0, "conduction_spin_splitting_meV": 0, "conduction_spin_splitting_coefficient_α_eV_Å": 0}, "ground_state": {"method": "r²SCAN+rVV10", "program": "dft", "energy_above_hull_meV_per_atom": 0, "magnetic_order": "none"}, "notes_on_the_results": {"notes": ["Without the coupling, neither edge is a threefold level that lies clear of the other bands, so no split-off energy is given."]}, "run_times": {"this_property": ["r²SCAN single point (12 atoms, 30 k-points): 10 s on 4 vCPUs (Intel Xeon).", "r²SCAN single point (12 atoms, 128 k-points): 9 s on 16 vCPUs (Intel Xeon).", "r²SCAN single point with band energies (12 atoms, 30 k-points, bands at 72 k-points): 9 s on 16 vCPUs (Intel Xeon).", "r²SCAN single point with band energies (12 atoms, 30 k-points, bands at 20 k-points): 23 s on 4 vCPUs (Intel Xeon).", "r²SCAN+SOC single point with band energies (12 atoms, 30 k-points, with a search for the band edges over many further k-points): 12 s on 16 vCPUs (AMD EPYC).", "Together these used 10 vCPU-minutes."]}}